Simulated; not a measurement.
{"series": "β-Hydride elimination from OEt in MH(OEt), in the gas", "what_changes": "the central atom, M", "about": "These values are gathered from the members' own records, and the series may have further members that aren't given here. A pair of members is compared in the methods that have both. The methods disagree on it if two put it in opposite orders, each by more than any stated margin, and it's otherwise too close to tell if one is within that margin. Signs are counted likewise. A percentage is null where the mean size is within the margin. Agreement between methods doesn't show that they're right.", "quantities": [{"quantity": "the reaction's enthalpy at 298 K, in kJ/mol", "methods_and_checks": ["Single points, in Gaussian bases, on PBE0-D3(BJ) structures, with shared vibrational and spin–orbit terms. CCSD(T) is in a triple-zeta basis, with MP2's correction to quadruple zeta. A member may never have been made. The check that follows covers only the members that are marked as within it. On 16 measured enthalpies of reductive elimination (of H2, CH4, SiH4 or a halogen, mostly from groups 13 and 14), ωB97M-V is off by a mean of 11 kJ/mol (3.7%), and passes the marks that were set beforehand."], "members": [{"member": "ZnH(OEt)", "ωB97M-V": 101.1, "PBE0-D3(BJ)": 110.0, "r²SCAN-D4": 110.7, "ωB97M(2)": 107.0, "CCSD(T)": 113.9}, {"member": "SeH(OEt)", "ωB97M-V": -41.4, "PBE0-D3(BJ)": -35.5, "r²SCAN-D4": -40.2, "ωB97M(2)": -39.9, "CCSD(T)": -44.1}, {"member": "TeH(OEt)", "ωB97M-V": 0.0, "PBE0-D3(BJ)": 4.8, "r²SCAN-D4": 2.6, "ωB97M(2)": 2.0, "CCSD(T)": 0.0}], "agreement": {"margin": 4.0, "all methods": {"on_each_member's_sign": {"agree": 2, "disagree": 0, "too_close_to_tell": 1}, "on_each_pair's_order": {"agree": 3, "disagree": 0}}, "PBE0-D3(BJ) against ωB97M-V": {"on_each_member's_sign": {"agree": 2, "disagree": 0, "too_close_to_tell": 1}, "on_each_pair's_order": {"agree": 3, "disagree": 0}, "mean_difference": 6.53, "mean_absolute_difference_as_percent_of_the_mean_size": 13.8, "mean_absolute_difference_in_changes_between_members_as_percent_of_their_mean_size": 2.9}, "r²SCAN-D4 against ωB97M-V": {"on_each_member's_sign": {"agree": 2, "disagree": 0, "too_close_to_tell": 1}, "on_each_pair's_order": {"agree": 3, "disagree": 0}, "mean_difference": 4.47, "mean_absolute_difference_as_percent_of_the_mean_size": 9.4, "mean_absolute_difference_in_changes_between_members_as_percent_of_their_mean_size": 5.9}, "ωB97M(2) against ωB97M-V": {"on_each_member's_sign": {"agree": 2, "disagree": 0, "too_close_to_tell": 1}, "on_each_pair's_order": {"agree": 3, "disagree": 0}, "mean_difference": 3.13, "mean_absolute_difference_as_percent_of_the_mean_size": 6.6, "mean_absolute_difference_in_changes_between_members_as_percent_of_their_mean_size": 3.1}, "CCSD(T) against ωB97M-V": {"on_each_member's_sign": {"agree": 2, "disagree": 0, "too_close_to_tell": 1}, "on_each_pair's_order": {"agree": 3, "disagree": 0}, "mean_difference": 3.37, "mean_absolute_difference_as_percent_of_the_mean_size": 10.9, "mean_absolute_difference_in_changes_between_members_as_percent_of_their_mean_size": 10.9}}}, {"quantity": "the saddle point's enthalpy over the separate reactants at 298 K, in kJ/mol", "methods_and_checks": ["Single points, in Gaussian bases, on PBE0-D3(BJ) structures, with shared vibrational and spin–orbit terms. CCSD(T) is in a triple-zeta basis, with MP2's correction to quadruple zeta. A member may never have been made. The check that follows covers only the members that are marked as within it. A check on 9 measured activation energies (of β-hydride elimination from alkyls of B, Al and Ga, and of the decay of SiH4, Si2H6 and GeH4) missed its marks, as only 5 gave a saddle in PBE0. With ωB97M-V added for such saddles, 9 of the same cases give one, and ωB97M-V is off by a mean of 10 kJ/mol (6.3%), and most on Si2H6, whose saddle lies under its products. Its changes between like molecules are 83% off, and too few are clear for a verdict."], "members": [{"member": "ZnH(OEt)", "ωB97M-V": 138.7, "PBE0-D3(BJ)": 135.5, "r²SCAN-D4": 125.5, "ωB97M(2)": 142.6, "CCSD(T)": 139.8}, {"member": "TeH(OEt)", "ωB97M-V": 252.5, "PBE0-D3(BJ)": 237.3, "r²SCAN-D4": 225.6, "ωB97M(2)": 257.1, "CCSD(T)": 253.7}], "agreement": {"margin": 4.0, "all methods": {"on_each_member's_sign": {"agree": 2, "disagree": 0}, "on_each_pair's_order": {"agree": 1, "disagree": 0}}, "PBE0-D3(BJ) against ωB97M-V": {"on_each_member's_sign": {"agree": 2, "disagree": 0}, "on_each_pair's_order": {"agree": 1, "disagree": 0}, "mean_difference": -9.2, "mean_absolute_difference_as_percent_of_the_mean_size": 4.7, "mean_absolute_difference_in_changes_between_members_as_percent_of_their_mean_size": 10.5}, "r²SCAN-D4 against ωB97M-V": {"on_each_member's_sign": {"agree": 2, "disagree": 0}, "on_each_pair's_order": {"agree": 1, "disagree": 0}, "mean_difference": -20.0, "mean_absolute_difference_as_percent_of_the_mean_size": 10.3, "mean_absolute_difference_in_changes_between_members_as_percent_of_their_mean_size": 12.0}, "ωB97M(2) against ωB97M-V": {"on_each_member's_sign": {"agree": 2, "disagree": 0}, "on_each_pair's_order": {"agree": 1, "disagree": 0}, "mean_difference": 4.25, "mean_absolute_difference_as_percent_of_the_mean_size": 2.2, "mean_absolute_difference_in_changes_between_members_as_percent_of_their_mean_size": 0.6}, "CCSD(T) against ωB97M-V": {"on_each_member's_sign": {"agree": 2, "disagree": 0}, "on_each_pair's_order": {"agree": 1, "disagree": 0}, "mean_difference": 1.15, "mean_absolute_difference_as_percent_of_the_mean_size": 0.6, "mean_absolute_difference_in_changes_between_members_as_percent_of_their_mean_size": 0.1}}}]}